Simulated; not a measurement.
{"formula": "ScU3O10", "space_group": "P-1", "property": "relaxed structure and formation energy", "method": {"name": "r²SCAN+U (U = 1 eV on uranium)", "program": "dft", "known_error": "On oxides and halides of Ce and uranium in our tests, it missed measured formation enthalpies by 0.04 eV per atom on average."}, "notes": ["A learned potential took the relaxation's first steps, and DFT finished it. No distortion of lower symmetry was looked for, except any that an order of spins or orbitals brings, so the crystal may be unstable against one.", "The values with spin–orbit coupling rest on a further run, with no atom moved and the spins started along c. All the others leave it out.", "The hull is built from a list of measured and predicted phases of these elements, in the same method. Most of those were relaxed by a learned potential and then loosely by DFT, which in a few left the potential's cell as it was.", "The energies of the metals with a U, and of O₂, F₂ and Cl₂, each have a shift that is fitted to measured formation enthalpies.", "A label such as U1 counts that element's sites, in the structure's order.", "Our list of phases has no other structure of this formula, so none was compared.", "The moments on uranium are the spins alone, without the orbital moment, which opposes the spin and is usually as large or larger. The real moments on uranium, and their order, may be quite different, or they may vanish.", "Uranium has no stable isotope, so this crystal is radioactive.", "Its gap is called direct or indirect in the zone of the magnetic cell, which is twice as large as the crystal's primitive cell and folds its bands.", "The formation energy isn't corrected for spin–orbit coupling.", "In our tests on UO₂, CeO₂ and CeF₃, the gap in r²SCAN+U was about 1 to 3 eV too narrow (against the measured gaps in Chen and Kaltsoyannis, J. Phys. Chem. C 126, 11426, 2022; Lukens et al., Chemical Science, 2023; and Itoh et al., Journal of Luminescence, 2009).", "With spin–orbit coupling a gap in r²SCAN+U is usually too narrow, so it needn't be nearer the real one than the gap without.", "r²SCAN+U can choose the wrong magnetic order, or give one to a crystal that really has none."], "caution": "Some of these results are doubtful; see the notes after them.", "structure": {"cell": {"a": 5.56, "b": 5.631, "c": 7.682, "alpha": 70.46, "beta": 70.75, "gamma": 72.84}, "sites": [["Sc", "1a", 0, 0, 0], ["U", "1b", 0, 0, 0.5], ["U", "2i", 0.4688, 0.5471, 0.2339], ["O", "2i", 0.1064, 0.8988, 0.2484], ["O", "2i", 0.2325, 0.327, 0.3494], ["O", "2i", 0.2942, 0.2373, 0.868], ["O", "2i", 0.3056, 0.6867, 0.9599], ["O", "2i", 0.3228, 0.7057, 0.5372]], "relaxed_in": "r²SCAN+U (U = 1 eV on uranium)", "before_relaxation": {"source": "a guess, made by putting other elements into another crystal's structure, and relaxing or resizing it with learned potentials", "space_group": "P-1", "cell": {"a": 5.551, "b": 5.613, "c": 7.663, "alpha": 70.47, "beta": 70.78, "gamma": 72.85}, "sites": [["Sc", "1a", 0, 0, 0], ["U", "1b", 0, 0, 0.5], ["U", "2i", 0.4678, 0.5456, 0.2344], ["O", "2i", 0.1076, 0.8937, 0.2501], ["O", "2i", 0.2304, 0.3206, 0.3492], ["O", "2i", 0.2931, 0.2362, 0.8696], ["O", "2i", 0.3078, 0.6851, 0.9601], ["O", "2i", 0.3242, 0.7048, 0.5393]]}}, "values": {"formation_energy_eV_per_atom": -3.403, "energy_above_hull_meV_per_atom": 0, "band_gap_eV": 1.33, "gap_is_direct": true, "least_direct_gap_eV": 1.33, "density_g_per_cm3": 7.29, "volume_Å3_per_atom": 14.95, "magnetic_order": "antiferromagnetic", "kind_of_order_is_decided_in_this_method": false, "net_moment_μB_per_formula_unit": 0.0, "band_gap_with_spin_orbit_eV": 1.01, "dimensions_of_bonding": 3, "is_polar": false, "nearest_neighbours_Å": {"U–O": 1.86, "Sc–O": 2.03}, "neighbours": {"Sc": "6 O (2 at 2.03, 2 at 2.08 and 2 at 2.19 Å) [ScO₆ octahedron, angles 80 to 100°]", "U1": "6 O (2 at 2.05, 2 at 2.08 and 2 at 2.32 Å) [UO₆ octahedron, uneven bonds, angles 79 to 101°]", "U2": "7 O (2 at 1.86 to 1.87 and 5 at 2.15 to 2.57 Å, the nearest two 177° apart) [distorted UO₇ pentagonal bipyramid]", "O1": "1 Sc at 2.03 Å and 2 U at 2.05 and 2.38 Å", "O2": "2 U at 1.87 and 2.32 Å (170° apart)", "O3": "1 U at 1.86 Å and 1 Sc at 2.19 Å", "O4": "1 Sc at 2.08 Å and 2 U at 2.15 and 2.37 Å", "O5": "3 U (1 at 2.08, 1 at 2.27 and 1 at 2.57 Å, the nearest two 141° apart)"}, "shortest_distances_of_other_pairs_Å": {"Sc–U": 3.55, "U–U": 3.68}, "lowest_mixture_of_other_formulas": [{"formula": "U3O8", "space_group": "Cmcm", "share_of_atoms": 0.393, "formation_energy_eV_per_atom": -3.374}, {"formula": "Sc2UO6", "space_group": "P4_2/mnm", "share_of_atoms": 0.321, "formation_energy_eV_per_atom": -3.627, "structure_is_from": "Alexandria"}, {"formula": "UO3", "space_group": "I4/mmm", "share_of_atoms": 0.286, "formation_energy_eV_per_atom": -3.15, "structure_is_from": "our own calculations"}], "energy_above_that_mixture_meV_per_atom": -12}, "notes_on_the_results": {"notes": ["The lowest orders that were compared lie within 1 meV per magnetic atom of each other, so in this method the crystal would order only below about 10 K, if at all, unless other pairs of spins couple more strongly.", "Through its 6 O, Sc shares edges with 2 U, and corners with 6 U. Through its 6 O, U1 shares edges with 2 U, and corners with 2 Sc and 4 U (U–O–U 141 to 170°). Through its 7 O, U2 shares edges with 1 Sc and 3 U, and corners with 2 Sc and 2 U.", "The formation energy is relative to hcp Sc (ferromagnetic in r²SCAN, unlike the real metal; the moments lower that metal by about 40 meV per Sc atom), uranium's fitted energy and O₂'s fitted energy.", "The relaxed crystal is itself among the listed phases, one built by analogy with a form of NiU₃O₁₀.", "The magnetic order is undecided, since the lowest states are too close to rank with confidence.", "Occupations of the f shells' natural orbitals, out of 1 for each spin, with U = 1 eV on uranium: U1, majority 0.99, 0.29, 0.26, 0.14, 0.11, 0.08, 0.04 and minority 0.23, 0.20, 0.11, 0.10, 0.08, 0.04, 0.00; U2, 0.47, 0.23, 0.22, 0.16, 0.10, 0.07, 0.02 in both spins. These 5f orbitals are found without spin–orbit coupling, which would mix them, so the real states are combinations of them.", "The electrons with a U may settle in several states, and this is the lowest that a search found in this cell."]}, "run_times": {"relaxation_and_ground_state": ["The learned potential PET-OMat, first guess at the structure, which DFT may not use (14 atoms): 7 s on 4 vCPUs (AMD EPYC).", "r²SCAN+U single point, 6 runs (14 atoms, 48 k-points): from 36 s (light settings) to 2.1 min (spin-polarised) on 4 vCPUs (Intel Xeon), summing to 8.5 min.", "r²SCAN+U single point, 13 runs (spin-polarised): from 23 s (14 atoms, 60 k-points, light settings) to 6.5 min (28 atoms, 96 k-points) on 16 vCPUs (Intel Xeon), summing to 17 min.", "r²SCAN+U search for the lowest filling of the orbitals, 2 runs (spin-polarised, light settings): 50 s (14 atoms, 18 k-points) and 1.8 min (28 atoms, 8 k-points) on 4 vCPUs (Intel Xeon).", "r²SCAN+U relaxation (14 atoms, 112 k-points, spin-polarised, 9 steps): 4.0 min on 16 vCPUs (Intel Xeon).", "r²SCAN+U single point with band energies, 3 runs (28 atoms, spin-polarised): from 74 s (16 k-points, bands at 12 k-points) to 6.4 min (96 k-points, bands at 113 k-points) on 16 vCPUs (Intel Xeon), summing to 13 min.", "r²SCAN+U+SOC single point with band energies (28 atoms, 16 k-points, bands at 12 k-points): 11 min on 16 vCPUs (Intel Xeon).", "r²SCAN+U+SOC single point with band energies (28 atoms, 16 k-points, with a search for the band edges over many further k-points): 54 min on 32 vCPUs (Intel Xeon).", "Together these used 41 vCPU-hours."]}}